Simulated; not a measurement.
{"formula": "Ag5In2F12", "space_group": "C2/m", "property": "magnetic ground state among collinear orders", "method": {"name": "r²SCAN", "program": "dft", "known_error": "On insulators without a U in our tests, it told rightly whether a magnet has a net moment or is an antiferromagnet in 124 of 135, missed measured ordered moments by 0.4 μB on average, and gave an order to 9 of 22 that really have none. Its competing phases and elements may have used one too. Put on one zero, their energies agreed within 0.13 meV per atom in nine of ten, but about one magnetic run in fifty ended in another state."}, "notes": ["The moments are spins alone, and a site's is that within a sphere whose radius is about 0.4 of its atom's shortest bond.", "A label such as Ag1 counts that element's sites, in the structure's order."], "caution": "Some of these results are doubtful; see the notes after them.", "values": {"magnetic_order": "antiferromagnetic", "kind_of_order_is_decided_in_this_method": true, "net_moment_μB_per_formula_unit": 0.0, "site_moments_μB": {"Ag1": [0.37, -0.37], "F3": [0.07, -0.07]}, "list_of_orders": [{"order": "the ground state's order (spins opposed in half of the Ag1–Ag1 pairs at 6.14 Å and all at 8.55 Å)", "energy_meV_per_magnetic_atom": -29}, {"order": "spins opposed in half of the Ag1–Ag1 pairs at 6.14 Å and none at 8.55 Å", "energy_meV_per_magnetic_atom": -29}, {"order": "parallel spins", "energy_meV_per_magnetic_atom": 0}, {"order": "spins opposed in none of the Ag1–Ag1 pairs at 6.14 Å and all at 8.55 Å", "energy_meV_per_magnetic_atom": 0.0}, {"order": "spins opposed in all of the Ag1–Ag1 pairs at 6.14 Å and all at 8.55 Å", "energy_meV_per_magnetic_atom": 1.9}]}, "structure": {"cell": {"a": 10.137, "b": 6.574, "c": 8.71, "beta": 91.14}, "sites": [["Ag", "2a", 0, 0, 0], ["Ag", "4i", 0.3254, 0, 0.1218], ["Ag", "4i", 0.2513, 0, 0.8105], ["In", "4h", 0, 0.2463, 0.5], ["F", "4i", 0.1087, 0, 0.4132], ["F", "4i", 0.395, 0, 0.5866], ["F", "8j", 0.1281, 0.2361, 0.0799], ["F", "8j", 0.117, 0.2467, 0.6931]], "relaxed_in": "r²SCAN", "starting_structure": "a calculated one from the Alexandria database"}, "ground_state": {"method": "r²SCAN", "program": "dft", "energy_above_hull_meV_per_atom": 61}, "notes_on_the_results": {"notes": ["By their coarse meshes of k-points, the list's energies can be several meV off.", "The crystal's relaxation moved far from the starting structure.", "Spins are opposed in half of the Ag1–Ag1 pairs at 6.04 Å and in all at 6.57 Å. The spins form alternating (1 1 −1) layers, 4.7 Å apart.", "This is the lowest state found from 11 collinear starts. The list's distances and energies, per magnetic atom, are from rougher runs with fewer k-points, on the structure relaxed from parallel spins. With the two compared states relaxed and with the full k-points, this state lies 36 meV per magnetic atom below parallel spins. The list leaves out further states, from +1.9 up. The atoms that count as magnetic here are 1/5 of the Ag.", "Without a U, the gap in r²SCAN of a compound with moments on an open d shell can be several times too narrow."]}}